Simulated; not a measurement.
{"formula": "LaRu2As2", "space_group": "I4/mmm", "property": "dilute substitutional solute", "of": {"solute": "Sn"}, "method": {"name": "r²SCAN supercell, relaxed in a fixed cell and corrected for its strain", "program": "dft", "known_error": "In pure non-magnetic metals, plain r²SCAN missed 22 measured heats of solution by 0.13 eV on average and up to 0.5, 32 changes of volume by 0.6 Å³ and up to 3.8, with transition metals' the worst, and 18 bindings with a vacancy by 0.07 eV and up to 0.2, and all three heats at saturation were 0.3 to 0.7 eV too high; no compound was checked."}, "notes": ["One atom of Sn took the place of one of As or La or Ru in a supercell of 50 atoms that repeats every 9.3 Å, and the atoms were relaxed in the fixed cell. Each of three unlike sites was calculated."], "caution": "Some of these results are doubtful; see the notes after them.", "values": {"replaces": "As", "heat_of_solution_from_its_element_eV": 0.41, "chemical_potential_of_the_replaced_atom_for_that_heat_from_its_element_eV": -0.68, "heat_of_solution_at_saturation_eV": 0.66, "change_of_volume_Å3_per_solute_atom": 5.4}, "structure": {"cell": {"a": 4.175, "c": 10.941}, "sites": [["La", "2a", 0, 0, 0], ["Ru", "4d", 0, 0.5, 0.25], ["As", "4e", 0, 0, 0.362]], "relaxed_in": "r²SCAN", "starting_structure": "a calculated one from the Materials Project"}, "ground_state": {"method": "r²SCAN", "program": "dft", "energy_above_hull_meV_per_atom": 8, "magnetic_order": "none"}, "notes_on_the_results": {"notes": ["Its heat of solution on As is 0.41 eV, counted from grey Sn (space group Fd-3m). That is for the growth of the host that favours the solute most, with a chemical potential, counted from the element at 0 K, of −0.68 eV for As, in equilibrium with elemental Ru and solid RuAs₂ from the Materials Project. The heat would be 0.52 eV on La and 3.01 eV on Ru, in the growth that favours each. At saturation the heat on As is 0.66 eV, with chemical potentials, counted from the elements at 0 K, of −0.25 eV for Sn and −0.68 eV for As, in equilibrium with elemental Ru, solid RuAs₂ from the Materials Project and solid Ru₂Sn₃ from the Materials Project. The higher the heat at saturation, the less dissolves. r²SCAN puts grey tin about 0.1 eV too low beside the metal, which raises a heat that is counted from it.", "With the Sn on As, relaxing moves the nearest atoms: 4 Ru by 0.10 Å outwards. The Sn ends 0.12 Å off the site, and as nearest neighbours has 4 Ru at 2.59 Å and 1 As at 2.82 Å. By the cell's stress and the host's bulk modulus, each atom of Sn would swell the crystal by 5.4 Å³, or 28% of a mean atom's volume. This state has no moments, and no run started with one on the solute.", "On La the Sn would change the volume by +1.7 Å³, ends 0.55 Å off the site, and has 4 Ru at 2.95 to 2.97 Å and 5 As at 3.21 to 3.38 Å. On Ru it would change the volume by +6.9 Å³, and has 4 As at 2.76 Å and 4 Ru at 2.87 to 2.94 Å.", "No site between the atoms was calculated. Each cell was relaxed again after the Sn had been pushed 0.3 Å off its place, so that no symmetry could hold it. That lowered the cell's energy by 0.20 eV for the lone Sn on La, and the results above are for that form. A lower form may still have been missed. Zero-point motion and the entropy of vibrations are left out."]}, "run_times": {"this_property": ["Choice of a supercell: 3 s on 16 vCPUs (AMD EPYC).", "r²SCAN single point, 14 runs: from 28 s (5 atoms, 1,680 k-points) to 12 min (50 atoms, 168 k-points) on 16 vCPUs (Intel Xeon), summing to 58 min.", "r²SCAN relaxation in a fixed cell, 10 runs (50 atoms, 18 k-points): from 37 s to 2.4 min (both of those: 4 steps) on 16 vCPUs (Intel Xeon), summing to 16 min.", "Together these used 20 vCPU-hours.", "Its runs, timed or not, include those on the perfect crystal, but not any shared ones behind its elements' energies and its competing phases."]}}